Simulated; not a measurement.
{"formula": "UPd5Al2", "space_group": "I4/mmm", "property": "phonon-limited electrical resistivity", "method": {"name": "Harmonic phonons and their coupling to each spin's electrons by linear response in PBEsol, without spin–orbit coupling, and then the Boltzmann equation with the spins held in the ground state's order, whose result our own script scales to the converged plasma energies", "program": "dft", "known_error": "It leaves out magnons and disorder of the spins, and in our tests it gave 0.24 to 0.79 times the measured resistivities of seven magnets that are ordered at 300 K, and Fe's current a polarisation of 21%, against 77% measured in a film (arXiv:2412.20531), but no crystal in those tests has f electrons among its bands."}, "notes": ["The mesh of phonons stands for a supercell 11 Å wide.", "The resistivity that is given without an axis is the inverse of the conductivity's mean over directions, any mean free path is a mean too, and each plasma energy a root mean square.", "Magnons and disorder of the spins are left out. They add to the resistivity and mix the two spins' currents, the more so the nearer the ordering temperature is, which isn't calculated here. PBEsol treats the f electrons of U as ordinary band electrons, which is wrong where they are nearly localised. Spin–orbit coupling, which mixes the spins, is left out too, and may matter with U.", "A magnet's phonons are interpolated plainly, with no correction from the mesh for the Fermi surface, which can put λ a fifth or more off.", "These numbers are for spins that are held in order, which can itself make directions differ. If the real crystal orders only below 300 K, or not at all, then at 300 K its current isn't polarised, and any disordered moments may scatter more than the phonons do.", "It's in PBEsol since we don't run r²SCAN's linear response on magnets.", "The remaining notes are on the crystal's structure and ground state.", "A partly filled 5f shell has several states in r²SCAN, and a calculation can end in one that is up to 0.1 eV per atom above the lowest, with another gap and another ranking of the magnetic orders. In our tests, r²SCAN's volumes for metals with moments on uranium ran from 4% too small to 7% too large.", "DFT can miss strong correlation in the 5f bands of uranium, so the real states at the Fermi level may be quite different.", "r²SCAN can give a metal moments that are too large, or that the real one lacks, and can choose the wrong order."], "caution": "Some of these results are doubtful; see the notes after them.", "structure": {"cell": {"a": 4.159, "c": 14.902}, "sites": [["U", "2a", 0, 0, 0], ["Pd", "2b", 0, 0, 0.5], ["Pd", "8g", 0, 0.5, 0.1457], ["Al", "4e", 0, 0, 0.2537]], "relaxed_in": "r²SCAN", "starting_structure": "a calculated one from the Materials Project"}, "values": {"resistivity_300K_microohm_cm": 20, "resistivity_by_axis_300K_microohm_cm": {"a": 17, "c": 31}, "current_weighted_mean_free_path_300K_nm": 16, "currents_spin_polarisation_towards_the_majority_percent": -67, "largest_size_of_that_polarisation_along_any_direction_percent": 71, "carriers_by_spin": {"majority": {"plasma_energy_eV": 1.9, "states_at_fermi_level_per_eV_per_atom": 1.2, "electron_phonon_coupling_lambda": 0.3, "transport_electron_phonon_coupling": 0.37}, "minority": {"plasma_energy_eV": 2.7, "states_at_fermi_level_per_eV_per_atom": 0.12, "electron_phonon_coupling_lambda": 0.14, "transport_electron_phonon_coupling": 0.15}}}, "ground_state": {"method": "r²SCAN", "program": "dft", "energy_above_hull_meV_per_atom": 2, "magnetic_order": "ferromagnetic", "kind_of_order_is_decided_in_this_method": false}, "notes_on_the_results": {"notes": ["The values aren't for the structure given, but for the one to which it relaxes again in PBEsol, where its volume is 3.0% smaller. The moments within its atoms' spheres are 18% below the ground state's, and its net moment is 2.10 μB per formula unit, against the ground state's 2.56.", "The current is shared between the spins by Ziman's formula, as if only phonons scattered, and no collision flipped a spin. Its polarisation is then −67% in the mean over directions, and runs from −71% to −53% with the direction.", "Any mean free path isn't scaled to the converged plasma energies, and its convergence wasn't checked. With an eighth of the points on the mesh for the Fermi surface, the resistivity differs by up to 2%. For any spin that carries much of the current, the full mesh's density of states is within 3% of the converged one. The phonons' own mesh wasn't refined. The phonons were calculated directly at none of the wavevectors that would double the primitive cell, so an instability there could be missed.", "The remaining notes are on the crystal's structure and ground state.", "The ground state's moments on uranium are the spins alone, without the orbital moments that spin–orbit coupling brings. The real moments on uranium, and their order, may be quite different, and in many such metals they vanish.", "The magnetic order is undecided, since the lowest states are too close to rank with confidence."]}, "run_times": {"this_property": ["PBEsol single point, 2 runs (8 atoms, spin-polarised): 6 s (64 k-points) and 25 s (800 k-points) on 4 vCPUs (AMD EPYC).", "PBEsol relaxation (8 atoms, 400 k-points, spin-polarised, 7 steps): 42 s on 16 vCPUs (AMD EPYC).", "PBEsol DFPT electron–phonon coupling with its ground state and Boltzmann resistivity (8 atoms, 243 k-points, 9-point q-mesh, 4,608-point fine k- and q-mesh, spin-polarised): 18 min on 60 vCPUs (Intel Xeon).", "Together these used 18 vCPU-hours."]}}